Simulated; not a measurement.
{"formula": "C9H4N2O4Pb", "space_group": "P2_1/c", "property": "spin–orbit splittings at the band edges", "method": {"name": "r²SCAN with spin–orbit coupling", "program": "dft", "known_error": "In our tests on 11 semiconductors with no atom heavier than tellurium, r²SCAN's split-off energies were typically 5% under the measured ones (in Carrier and Wei, arXiv:cond-mat/0403409), while its gaps are usually too narrow, and its spin splittings have had only one test against measurement (Sakano et al., arXiv:1205.3005)."}, "notes": ["The bands, and so the gap, were made self-consistent with spin–orbit coupling, with no atom moved.", "The crystal has an inversion, which with time reversal keeps every level twofold, so no band's spins are split.", "Coordinates of k are in the reciprocal axes of the conventional cell.", "The remaining notes are on the crystal's structure and ground state.", "The gap in r²SCAN+rVV10 is typically 20 to 30% too narrow, by our tests."], "structure": {"cell": {"a": 13.052, "b": 9.532, "c": 6.658, "beta": 100.77}, "sites": [["Pb", "4e", 0.1232, 0.1303, 0.1776], ["C", "4e", 0.1018, 0.0239, 0.6944], ["C", "4e", 0.171, 0.7202, 0.2277], ["C", "4e", 0.1912, 0.5773, 0.2378], ["C", "4e", 0.2562, 0.6893, 0.761], ["C", "4e", 0.2944, 0.5246, 0.2864], ["C", "4e", 0.3135, 0.1289, 0.8272], ["C", "4e", 0.3586, 0.742, 0.8006], ["C", "4e", 0.3615, 0.512, 0.799], ["C", "4e", 0.3793, 0.6153, 0.3159], ["O", "4e", 0.0401, 0.0286, 0.8203], ["O", "4e", 0.0923, 0.1003, 0.538], ["O", "4e", 0.2421, 0.1972, 0.8946], ["O", "4e", 0.3974, 0.1819, 0.8017], ["N", "4e", 0.2611, 0.5446, 0.7625], ["N", "4e", 0.4232, 0.6265, 0.8249], ["H", "4e", 0.0918, 0.7605, 0.1937], ["H", "4e", 0.3903, 0.0952, 0.3075], ["H", "4e", 0.4581, 0.5758, 0.3592], ["H", "4e", 0.5014, 0.6305, 0.8153]], "relaxed_in": "r²SCAN+rVV10", "starting_structure": "a measured one from the Crystallography Open Database"}, "values": {"r²SCAN_gap_without_the_coupling_eV": 3.34, "r²SCAN_gap_with_the_coupling_eV": 3.29, "valence_top_at": "Γ", "conduction_bottom_at": "near k = (0, 0.33, 0)", "valence_spin_splitting_meV": 0, "valence_spin_splitting_coefficient_α_eV_Å": 0, "conduction_spin_splitting_meV": 0, "conduction_spin_splitting_coefficient_α_eV_Å": 0}, "ground_state": {"method": "r²SCAN+rVV10", "program": "dft", "energy_above_hull_meV_per_atom": 168, "magnetic_order": "none"}, "notes_on_the_results": {"notes": ["Without the coupling, neither edge is a threefold level that lies clear of the other bands, so no split-off energy is given."]}, "run_times": {"this_property": ["r²SCAN single point, 2 runs (80 atoms): 6 s (16 k-points) and 21 s (48 k-points) on 16 vCPUs (AMD EPYC).", "r²SCAN single point with band energies, 2 runs (80 atoms, 16 k-points): 17 s (bands at 11 k-points) and 44 s (bands at 62 k-points) on 16 vCPUs (AMD EPYC).", "r²SCAN+SOC single point with band energies (80 atoms, 16 k-points, with a search for the band edges over many further k-points): 53 s on 16 vCPUs (AMD EPYC).", "Together these used 38 vCPU-minutes."]}}